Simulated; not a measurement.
{"formula": "ZrNi", "space_group": "Pmma", "property": "optical response and colour of a metal", "method": {"name": "r²SCAN", "program": "dft", "known_error": "In our tests on 21 metals, its reflectance near 633 nm missed the measured one by 4 percentage points in the median, but by 19 to 28 in copper, TiN and AuAl₂, and in an earlier test by 38 in VN."}, "notes": ["The spectrum is that of independent particles, without local fields or spin–orbit coupling. The free electrons' damping isn't calculated, but taken as 0.1 eV. The transitions between bands are smeared by 0.1 eV, and their lifetimes, which would smooth peaks and dips, are left out.", "A reflectance is a flat surface's at normal incidence, and the colour is that of its mirror reflection in daylight. They and ε are means over polarisations. The film is free-standing and has that mean ε, and the sunlight is AM1.5G. The sphere is far smaller than the wavelength, and a value for a range is a mean over photon energy. The dip is the lowest clear local minimum from 390 to 750 nm, and its place is only rough.", "The lowest plasmon is taken as the first energy at which ε₁ rises through zero with an ε₂ under 2, or under 5 if that zero is sharp. The strongest peak of energy loss can lie far higher. Over 8 eV ε₁ often grazes zero, so the plasmon can be many eV wide, and another zero could have counted. Its energy hasn't been tested against measurement."], "structure": {"cell": {"a": 4.203, "b": 3.142, "c": 4.982}, "sites": [["Zr", "2e", 0.25, 0, 0.2342], ["Ni", "2f", 0.25, 0.5, 0.6674]], "relaxed_in": "r²SCAN", "starting_structure": "a calculated one from the Open Quantum Materials Database"}, "values": {"unscreened_plasma_energy_of_free_electrons_eV": 4.18, "least_unscreened_plasma_energy_over_polarisations_eV": 3.36, "polarisation_of_plasmon_and_onset": "along b", "lowest_plasmon_eV": 15.09, "interband_onset_eV": null, "reflectance_percent": {"450 nm": 43, "550 nm": 50, "633 nm": 52, "650 nm": 53}, "permittivity_at_633_nm": {"ε1": 2.9, "ε2": 21}, "dip_in_reflectance": {"wavelength_nm": 460, "reflectance_percent": 43}, "interband_ε2": {"0.5 eV": 40, "0.75 eV": 29, "1 eV": 33, "1.25 eV": 28, "1.5 eV": 23, "2 eV": 20, "3 eV": 16, "5 eV": 12}, "colour_CIELAB": {"L*": 76, "a*": 0, "b*": 6, "C*": 6}, "sunlight_absorbed_by_an_opaque_piece_percent": 45, "daylight_through_a_10_nm_film_percent": 25, "width_of_hyperbolic_range_eV": 0.0, "absorption_of_a_small_sphere_in_water_um2_per_um3": {"400 to 700 nm": 13, "700 to 1350 nm": 5.0}, "mean_interband_ε2_from_800_to_2500_nm": 30}, "ground_state": {"method": "r²SCAN", "program": "dft", "energy_above_hull_meV_per_atom": 75, "magnetic_order": "none"}, "notes_on_the_results": {"notes": ["The free electrons' plasma energy is 4.18 eV (4.0 along a, 5.0 along b and 3.4 along c). The plasmon is given for light polarised along b, where the crystal conducts best. That polarisation's ε₁ first rises through zero at 0.85 eV, but with an ε₂ of 36 that is too damped to count as a plasmon. The lowest zero that is sharp, or has little loss, is the plasmon at 15.09 eV.", "Up to 8 eV, the mean ε₂ of the transitions between bands has a local peak of 18 at 3.2 eV. For light polarised along b, the ε₂ of the transitions between bands is already over 1 at 0.3 eV, the lowest energy that is looked at, so no onset is given. A clear window, in which it stays under 1 just above the plasmon, is looked for only where the plasmon lies under 5 eV.", "At 633 nm, by axis, ε is 1.9 + 28i along a, −0.99 + 15i along b and 7.7 + 20i along c. Depending on the polarisation, it reflects 58% along a, 50% along b and 49% along c, a contrast of 8 points by the unrounded values.", "The absorption of a small sphere of it in water has no strong, clear peak between 0.5 and 5 eV, but rises to 46 μm² per μm³ by 5 eV. The sphere's plasmon needs ε₁ near −3.5 and a small ε₂.", "From 1.08 eV to 2.02 eV, ε₁ is negative for one polarisation and positive for another, and that is the widest of several such stretches. But to count as hyperbolic it has to be larger in size than ε₂ in both, and no such range is 0.05 eV wide. Within that stretch it comes nearest at 1.52 eV, where ε is 9.2 + 31i along a, −11 + 20i along b and 9.5 + 18i along c.", "The remaining notes are on the crystal's structure and ground state.", "The crystal lies 75 meV per atom above another structure of this formula, a measured one (COD 2310219) in space group Cmcm."]}, "run_times": {"this_property": ["r²SCAN single point with independent-particle optics (4 atoms, 840 k-points, 210-point k-mesh for the optics, 73 bands, k·p interpolation between the k-points): 49 s on 4 vCPUs (Intel Xeon)."]}}